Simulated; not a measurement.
{"formula": "Ti3WIr2", "space_group": "P4/mmm", "property": "relaxed structure and formation energy", "method": {"name": "r²SCAN", "program": "dft", "known_error": "On alloys and other crystals with few anions or none in our tests, it missed measured formation enthalpies by 0.05 eV per atom and volumes by 1.5% on average. Its competing phases and elements may have used any of our builds. Put on one zero, their energies agreed within 0.13 meV per atom in nine of ten, but about one magnetic run in fifty ended in another state."}, "notes": ["A learned potential took the relaxation's first steps, and DFT finished it. No distortion of lower symmetry was looked for, except any that an order of spins or orbitals brings, so the crystal may be unstable against one.", "The values with spin–orbit coupling rest on a further run, with no atom moved. All the others leave it out.", "The hull is built from a list of measured and predicted phases of these elements, in the same method. Most of those were relaxed by a learned potential and then loosely by DFT, which in a few left the potential's cell as it was.", "In our tests the cohesive energies of 22 transition metals missed by 0.4 eV per atom on average, and a compound carries its elements' errors in proportion.", "The states at the Fermi level are averaged over about 0.1 eV.", "A label such as Ti1 counts that element's sites, in the structure's order.", "The formation energy is relative to ω-Ti (lower in r²SCAN than its usual form), bcc W and fcc Ir."], "caution": "Some of these results are doubtful; see the notes after them.", "values": {"formation_energy_eV_per_atom": -0.679, "energy_above_hull_meV_per_atom": 57, "cohesive_energy_eV_per_atom": 6.72, "band_gap_eV": 0.0, "states_at_fermi_level_per_eV_per_atom": 0.59, "unenhanced_sommerfeld_coefficient_mJ_per_K2_per_mol_of_atoms": 1.4, "density_g_per_cm3": 13.0, "volume_Å3_per_atom": 15.16, "magnetic_order": "none", "formation_energy_with_spin_orbit_eV_per_atom": -0.67, "band_gap_with_spin_orbit_eV": 0.0, "states_at_fermi_level_with_spin_orbit_per_eV_per_atom": 0.63, "dimensions_of_bonding": 3, "is_polar": false, "nearest_neighbours_Å": {"Ti–Ir": 2.67, "Ti–W": 2.69}, "neighbours": {"Ti1": "8 Ir at 2.67 Å and 6 Ti (4 at 3.12 and 2 at 3.14 Å)", "Ti2": "4 W at 2.69 Å, 4 Ir at 2.75 Å and 6 Ti (1 at 3.07, 4 at 3.12 and 1 at 3.14 Å)", "W": "8 Ti at 2.69 Å, 4 W at 3.12 Å and 2 Ir at 3.17 Å", "Ir": "8 Ti (4 at 2.67 and 4 at 2.75 Å), 5 Ir (1 at 3.00 and 4 at 3.12 Å) and 1 W at 3.17 Å"}, "lowest_mixture_of_other_formulas": [{"formula": "Ti4WIr3", "space_group": "I4/mmm", "share_of_atoms": 0.727, "formation_energy_eV_per_atom": -0.798, "structure_is_from": "Alexandria"}, {"formula": "Ti2Ir", "space_group": "I4/mmm", "share_of_atoms": 0.182, "formation_energy_eV_per_atom": -0.781, "structure_is_by_analogy": true}, {"formula": "TiW5", "space_group": "Cmmm", "share_of_atoms": 0.091, "formation_energy_eV_per_atom": -0.078, "structure_is_by_analogy": true}], "energy_above_that_mixture_meV_per_atom": 50}, "structure": {"cell": {"a": 3.121, "c": 9.338}, "sites": [["Ti", "1a", 0, 0, 0], ["Ti", "2g", 0, 0, 0.3358], ["W", "1d", 0.5, 0.5, 0.5], ["Ir", "2h", 0.5, 0.5, 0.1608]], "relaxed_in": "r²SCAN", "before_relaxation": {"source": "a calculated one from the Alexandria database", "space_group": "P4/mmm", "cell": {"a": 3.142, "c": 9.343}, "sites": [["Ti", "1a", 0, 0, 0], ["Ti", "2g", 0, 0, 0.335], ["W", "1d", 0.5, 0.5, 0.5], ["Ir", "2h", 0.5, 0.5, 0.1611]]}}, "notes_on_the_results": {"notes": ["In a separate calculation of its elastic constants at 0 K, a strain lowered the structure's energy, so it came out mechanically unstable. These values are for it undistorted.", "The crystal lies 57 meV per atom above another structure of this formula, one built by analogy with a form of Ti₃MoIr₂, in space group Cmmm. That structure has a formation energy of −0.736 eV per atom and 15.1 Å³ per atom, and is listed with 6 atoms in its primitive cell. On its own mesh of k-points, that structure's gap is zero in r²SCAN.", "No lower state came from starting with parallel or opposed spins."]}, "run_times": {"relaxation_and_ground_state": ["The learned potential PET-MAD, first guess at the structure, which DFT may not use (6 atoms): 12 s on 4 vCPUs (AMD EPYC).", "r²SCAN single point, 13 runs: from 5 s (6 atoms, 384 k-points, light settings) to 30 s (12 atoms, 192 k-points, spin-polarised, light settings) on 4 vCPUs, summing to 2.8 min.", "r²SCAN relaxation (6 atoms, 392 k-points, 5 steps): 13 s on 4 vCPUs (Intel Xeon).", "r²SCAN relaxation (6 atoms, 968 k-points, 4 steps): 9 s on 16 vCPUs (AMD EPYC).", "r²SCAN single point with band energies (6 atoms, 486 k-points, bands at 234 k-points): 18 s on 4 vCPUs (Intel Xeon).", "r²SCAN single point with density of states (6 atoms, 243 k-points, 1,944-point k-mesh for the density of states): 9 s on 4 vCPUs (Intel Xeon).", "r²SCAN+SOC single point with density of states (6 atoms, 243 k-points, 1,944-point k-mesh for the density of states): 19 s on 16 vCPUs (Intel Xeon).", "Together these used 22 vCPU-minutes."]}}